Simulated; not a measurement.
{"formula": "La3ONS2", "space_group": "C2/m", "property": "band gap", "method": {"name": "HSE06, without phonons or spin–orbit coupling, but for the values that name the coupling", "program": "dft", "known_error": "In our tests on 150 semiconductors to which it gave 1 to 4 eV, HSE06 missed the measured gap by 0.3 eV on average, and was up to about 1 eV too narrow in ionic ones."}, "notes": ["Coordinates of k are in the reciprocal axes of the conventional cell."], "structure": {"cell": {"a": 15.88, "b": 4.091, "c": 10.07, "beta": 97.78}, "sites": [["La", "4i", 0.0447, 0, 0.2696], ["La", "4i", 0.2014, 0, 0.6706], ["La", "4i", 0.3854, 0, 0.0481], ["O", "4i", 0.4663, 0, 0.8565], ["N", "4i", 0.1013, 0, 0.8105], ["S", "4i", 0.2108, 0, 0.1552], ["S", "4i", 0.369, 0, 0.5235]], "relaxed_in": "r²SCAN", "starting_structure": "a calculated one, made by putting other elements into a structure from the Materials Project or the Crystallography Open Database and relaxing it with the learned potential PET-OMat"}, "values": {"band_gap_eV": 2.92, "gap_type": "direct", "valence_top_at": "zone-boundary point k = (1, 0, 0)", "conduction_bottom_at": "zone-boundary point k = (1, 0, 0)", "least_direct_gap_eV": 2.92, "band_gap_with_spin_orbit_eV": 2.91}, "ground_state": {"method": "r²SCAN", "program": "dft", "energy_above_hull_meV_per_atom": 4, "band_gap_eV": 2.28, "magnetic_order": "none"}, "notes_on_the_results": {"notes": ["The gap with spin–orbit coupling is HSE06's, less the 0.01 eV that the coupling takes from the gap in r²SCAN on this structure."]}, "run_times": {"this_property": ["HSE06 single point with band energies (14 atoms, 36 k-points, bands at 6 k-points): 31 s on 16 vCPUs (AMD EPYC).", "r²SCAN+SOC single point with band energies (14 atoms, 36 k-points, with a search for the band edges over many further k-points): 21 s on 16 vCPUs (AMD EPYC).", "Together these used 14 vCPU-minutes.", "Of these, the runs added for a study of the band edges with spin–orbit coupling (methods run: r²SCAN+SOC) used 5.6 vCPU-minutes.", "A calculation may also rest on runs that weren't added for it."]}}